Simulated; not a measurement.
{"kind": "the pinning of a ferroelectric domain wall by a point defect", "material": "AlN", "phase": "wurtzite (P6₃mc), whose non-polar parent has flat hexagonal layers. That phase is assumed, and needn't be the stable one, nor switch in practice", "condition": "on its own relaxed lattice", "wall": "180° wall on (11-20), the armchair inversion boundary", "defect": "Ce in place of Al, with a charge of +1", "site": "at (0.333, 0.667, 0) of the non-polar parent's cell", "method": "Plane-wave PAW DFT at 0 K, with no applied field and no zero-point energy, in our DFT code, whose builds are named with the runs below. The main method is r²SCAN+rVV10, on whose forces the structures were relaxed. The periodic cell has 240 sites and two walls, and is 23 Å long. Its vectors are held at the clean cell's, midway through a step. The defect repeats every 9.9 Å along the wall, one to 107 Å², and every energy is for that area. A uniform background balances its charge, with no correction. Its images make a charged sheet, whose field can attract a wall that is more polarisable than a domain. One wall was put at 6 places, 1.6 Å apart. At each, the defect began on its own site, wherever the switching had carried that, and its diffusion wasn't searched. Deep in a domain the defect lies 7.0 Å or more from either wall. Each time DFT relaxed it, the learned potential PET-MAD then relaxed 11 shaken copies, and DFT tried the lowest other forms that it found, and those from the wall's other places, if any. A wall's stated distance leaves out any slide or lean of under a fifth of a step. At its lowest place, the host's moves and any empty site count from a clean cell whose wall lies only about there, which can shift them by 0.1 Å or more. A climbing elastic band joins each place to the next. It began on the clean wall's path, and on another too where PET-MAD found a lower one from other orders of the moving rows. The wall was held flat, so that all the rows of atoms in one plane reverse together, and PET-MAD proposed the band's steps. A wall that moves row by row meets lower barriers. The values in r²SCAN, PBEsol, LDA and HSE06 are single points on the main method's structures, stretched to each one's own lattice, which tend to agree better than separate relaxations would. Our DFT code's energies are on a shifted 2×2×1 k-mesh, at a cutoff of 540 eV (510 in HSE06). Its search for lower electronic states was on for each of those points, which were closed shells, without spin.", "numerical_checks": "For 55 cases in AlN, GaN and ZnO, a cell of 1.5 or 2 times the area, with longer columns, changed 54 bindings by 0.012 eV on average (7% of their mean size, and 0.15 eV at most, though some under 0.04 eV rose by half or more), and one by 0.22 eV, or 46% (GaN's N vacancy with a charge of +3, which took another form in the wider cell). But the barrier through the defect, less the clean wall's, fell in 46 of the 47 that have one, on average by about 100% of its mean size, and in nine enough to change its sign. For three defects in PbTiO₃, at 2.25 times the area, those two changes were 27% and 87%. For six at HfO₂'s Pbca wall, at twice the area, they were 7% and 104%, and for a charged vacancy the second changed sign. At another of HfO₂'s (010) walls three bindings fell by 8 to 38%, most for a charged vacancy that had held the wall partway through a step. So barriers, and such bindings, hold only for the cell that is named. Other walls of fluorites, and the niobates, hadn't been compared so. In 16 cases VASP's bindings on the same structures differed by 4% on average. Three times as many shaken copies changed none of 15 defects in AlN, HfO₂ and PbTiO₃ by over 1 meV, but shakes can miss a lower form altogether. Only fluorites can have had such starts, and the method says if they did. ", "series": ["The 180° wall on (11-20), the armchair inversion boundary, in AlN, on its own relaxed lattice, with a defect at (0.333, 0.667, 0) of the non-polar parent's cell, in a supercell of 240 sites, changing the defect"], "lab_check": "No measured barrier or binding energy was found, nor any directly measured wall energy, so those are unchecked. The main method met five of six marks on walls' structure and gap, which were set beforehand. At GaN's (10-10) wall one domain's Ga layers lie 7.5 pm along c from the other's N layers, against a measured 8 ± 1 (7% less), and the wall expands by 4.7 pm, against 0 ± 4, which is the miss (1.7% of the planes' spacing; Labat et al., doi:10.1021/acsnano.5b03857). That plane is lower than (11-20), as is seen. The gap there is unchanged within 0.4%, where luminescence suggests a fall of 0.55% (arXiv:1607.04036). That met its mark only barely, so small changes of a gap shouldn't be trusted. In GaN with 31% Sc, the steps between facing columns are 2% larger for the metals, and 15% smaller for N, than those imaged in a film that its authors modelled at that share (arXiv:2312.08645).", "frame": "The wall lies in the xy plane, with the domain A above it and B below, and a step moves it upwards, so that B grows. From the non-polar parent, A's cations are shifted against its anions towards +x, and B's towards −x, and at a 90° wall both towards +z as well. A row is a line of atoms along x.", "meanings": "The binding energy is how far the lowest of the wall's places lies below the defect deep in the domain that it prefers. It's about zero or negative for a defect that repels the wall. The highest climb is the largest rise from any place to a later one as the wall passes, where steps beyond those calculated are taken to have the clean barrier.", "binding_energy_eV": {"r²SCAN+rVV10": 0.055, "r²SCAN": 0.047, "PBEsol": 0.114, "LDA": 0.11, "HSE06": 0.061}, "energy_deep_in_B_less_that_deep_in_A_eV": {"r²SCAN+rVV10": 0.0, "r²SCAN": 0.0, "PBEsol": 0.0, "LDA": 0.0, "HSE06": 0.0}, "clean_wall's_barrier_eV": {"r²SCAN+rVV10": 2.042, "r²SCAN": 2.048, "PBEsol": 1.873, "LDA": 1.946, "HSE06": 2.017}, "barrier_of_the_step_through_the_defect_upwards_and_downwards_eV": {"r²SCAN+rVV10": [1.589, 1.589], "r²SCAN": [1.597, 1.597], "PBEsol": [1.456, 1.457], "LDA": [1.512, 1.513], "HSE06": [1.561, 1.561]}, "highest_climb_to_pass_the_defect_upwards_and_downwards_eV": {"r²SCAN+rVV10": [2.15, 2.123], "r²SCAN": [2.145, 2.126], "PBEsol": [2.039, 1.991], "LDA": [2.108, 2.06], "HSE06": [2.131, 2.092]}, "agreement": "The methods agree on the sign of the defect's binding energy to the wall, and span 59% of the largest value. The methods agree on the sign of the barrier of the step through the defect, as the mean of its two directions, less the clean wall's, and span 9% of the largest value. The methods agree on the sign of the highest climb to pass the defect, in the harder direction, less the clean wall's barrier, and span 42% of the largest value.", "as_the_wall_passes": {"states": ["defect deep in A", "wall 3.9 Å below the defect", "top of band 1", "wall 2.3 Å below the defect", "top of band 2", "wall 0.8 Å below the defect", "top of band 3", "wall 0.8 Å above the defect", "top of band 4", "wall 2.3 Å above the defect", "top of band 5", "wall 3.9 Å above the defect", "defect deep in B"], "energies_eV": {"r²SCAN+rVV10": [0.0, -0.028, 2.056, 0.049, 2.038, -0.055, 1.533, -0.055, 2.028, 0.049, 2.095, -0.028, 0.0], "r²SCAN": [0.0, -0.029, 2.061, 0.047, 2.043, -0.047, 1.55, -0.047, 2.041, 0.047, 2.097, -0.029, 0.0], "PBEsol": [0.0, -0.022, 1.877, 0.035, 1.852, -0.114, 1.343, -0.114, 1.805, 0.035, 1.925, -0.022, 0.0], "LDA": [0.0, -0.023, 1.951, 0.039, 1.924, -0.109, 1.403, -0.11, 1.881, 0.039, 1.998, -0.023, 0.0], "HSE06": [0.0, -0.022, 2.017, 0.036, 1.994, -0.061, 1.499, -0.061, 2.001, 0.036, 2.07, -0.023, 0.0]}}, "in_r²SCAN+rVV10": {"clean_wall_energy_mJ_per_m2": 299, "single_domain": {"lattice_Å": {"a": 3.104, "c": 4.973}, "change_of_polarisation_as_the_wall_passes_by_Berry_phases_µC_per_cm2": 269.7}, "deep_in_A": {"Ce in place of Al": {"distances_to_the_nearest_counter_ions_Å": [2.16, 2.16, 2.16, 2.22, 2.9], "Bader_charge": 2.03}, "furthest_move_of_a_host_atom": "N, by 0.29 Å"}, "deep_in_B": {"Ce in place of Al": {"distances_to_the_nearest_counter_ions_Å": [2.16, 2.16, 2.16, 2.22, 2.9], "Bader_charge": 2.03}, "furthest_move_of_a_host_atom": "N, by 0.29 Å"}, "at_the_lowest_of_the_wall's_places": {"Ce in place of Al": {"distances_to_the_nearest_counter_ions_Å": [2.13, 2.15, 2.15, 2.31, 2.67], "Bader_charge": 2.04}, "furthest_move_of_a_host_atom": "N, by 0.33 Å"}}, "from_the_last_filled_level_to_the_first_empty_one_on_the_k-mesh_deep_in_A_deep_in_B_and_at_the_lowest_place_eV": {"about": "The charged sheet bends the bands across this cell, which can narrow these by 1 eV or more, and in a squat cell its images can widen them. So they're neither the crystal's gap nor a lone defect's level.", "r²SCAN+rVV10": [1.84, 1.84, 2.0], "HSE06": [3.25, 3.25, 3.38], "with_the_walls_and_no_defect": {"r²SCAN+rVV10": 5.43, "HSE06": 6.19}}, "structure_in_r²SCAN+rVV10": {"about": "The atoms within 3.9 Å of the defect at the lowest of the wall's places, in Å from it.", "atoms": ["Ce 0.000 0.000 0.000", "N -0.418 2.085 0.043", "N 0.269 -1.037 -1.864", "N -0.431 -1.039 1.837", "N 2.311 -0.017 -0.034", "N -2.673 0.022 0.039", "Al 2.179 -0.947 -1.687", "Al -2.316 -0.937 1.681", "Al -2.348 1.911 0.027", "Al 0.274 -2.757 1.641", "Al 0.275 2.789 1.607", "Al 0.266 -0.006 3.231", "Al -0.395 -2.752 -1.689", "Al -0.407 -0.004 -3.259", "Al -0.471 2.813 -1.663", "Al 2.807 1.786 0.026", "Al 2.798 -0.905 1.563", "Al -2.893 -0.920 -1.644", "N -0.300 -3.542 0.030", "N 0.171 1.789 -3.113", "N -0.322 1.791 3.103", "N 2.161 -0.005 3.105", "N 2.164 -2.680 1.565", "N 2.166 2.689 1.549", "N -2.306 -2.677 -1.619", "N -2.295 0.010 -3.152"]}, "run_times": ["r²SCAN+rVV10 relaxation of the unit cell in our DFT code, with starts or steps proposed by the learned potential PET-MAD, and its Berry phases (4 atoms): 26 s on 8 vCPUs (AMD EPYC).", "r²SCAN+rVV10 relaxations and elastic bands of a clean wall in our DFT code, with starts or steps proposed by the learned potential PET-MAD (60 atoms): 322 s on 8 vCPUs (AMD EPYC).", "r²SCAN+rVV10 single points in our DFT code, with a search for lower electronic states (60 atoms): 61 s on 8 vCPUs (AMD EPYC).", "r²SCAN+rVV10 relaxations and elastic bands of the clean wall in the defect's cell, in our DFT code, with starts or steps proposed by the learned potential PET-MAD (240 atoms): 3,493 s on 16 vCPUs (AMD EPYC).", "r²SCAN+rVV10 relaxations of the defect with the wall at one place, in our DFT code, with starts or steps proposed by the learned potential PET-MAD, 8 runs (240 atoms): 153 to 375 s each on 16 vCPUs (AMD EPYC, Intel Xeon).", "r²SCAN+rVV10 relaxations in our DFT code, where the defect's forms at the wall's places differed, from each other's: 7 s on 16 vCPUs (Intel Xeon).", "r²SCAN+rVV10 elastic bands of one step of the wall, in our DFT code, with starts or steps proposed by the learned potential PET-MAD, 5 runs (240 atoms): 936 to 3,480 s each on 16 vCPUs (AMD EPYC, Intel Xeon).", "r²SCAN+rVV10 single points in our DFT code, with a search for lower electronic states, 2 runs (240 atoms): 378 to 6,738 s each on 16 vCPUs (AMD EPYC, Intel Xeon).", "r²SCAN relaxation of the unit cell in our DFT code, with starts or steps proposed by the learned potential PET-MAD, and its Berry phases (4 atoms): 22 s on 8 vCPUs (AMD EPYC).", "r²SCAN single points in our DFT code, with a search for lower electronic states, 2 runs (240 atoms): 807 to 1,352 s each on 16 vCPUs (Intel Xeon).", "PBEsol relaxation of the unit cell in our DFT code, with starts or steps proposed by the learned potential PET-MAD, and its Berry phases (4 atoms): 20 s on 8 vCPUs (AMD EPYC).", "PBEsol single points in our DFT code, with a search for lower electronic states, 2 runs (240 atoms): 165 to 901 s each on 16 vCPUs (AMD EPYC).", "LDA relaxation of the unit cell in our DFT code, with starts or steps proposed by the learned potential PET-MAD, and its Berry phases (4 atoms): 17 s on 8 vCPUs (AMD EPYC).", "LDA single points in our DFT code, with a search for lower electronic states, 2 runs (240 atoms): 189 to 1,300 s each on 16 vCPUs (AMD EPYC, Intel Xeon).", "HSE06 relaxation of the unit cell in our DFT code, with starts or steps proposed by the learned potential PET-MAD (4 atoms): 19 s on 8 vCPUs (AMD EPYC).", "HSE06 single points in our DFT code, with a search for lower electronic states (240 atoms): 85 s on one H200.", "HSE06 single points in our DFT code, with a search for lower electronic states (240 atoms): 254 s on one H100."]}